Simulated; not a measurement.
{"formula": "Sn4AsTe2Se", "space_group": "P2/m", "property": "Bader charges", "method": {"name": "r²SCAN+rVV10, with Bader's analysis of the density", "program": "our DFT code", "known_error": "In our tests on over 100 crystals, our DFT code's and VASP's mean charges of an element differed by 0.01 e in the median, and by about 0.3 e at most, in perchlorates, where our DFT code's match a calculation with all the electrons."}, "notes": ["A Bader charge is not an oxidation state: in a salt it's usually smaller, and in an alloy it also counts how the atoms share the space.", "Our own script averages the atoms' charges, and gives any maximum of the density on a bond between two like atoms of a non-metal or metalloid to those atoms.", "Electrons between the atoms, as in an electride, count as an atom's unless the density has a maximum there.", "The values leave out spin–orbit coupling."], "values": {"mean_charges_e": {"Sn": 0.74, "As": -0.81, "Te": -0.65, "Se": -0.87}, "mean_basin_volumes_Å3": {"Sn": 24.0, "As": 27.9, "Te": 35.5, "Se": 29.2}}, "structure": {"cell": {"a": 7.442, "b": 4.258, "c": 7.489, "beta": 109.15}, "sites": [["Sn", "2m", 0.2511, 0, 0.7701], ["Sn", "2n", 0.2348, 0.5, 0.2256], ["As", "1a", 0, 0, 0], ["Te", "1f", 0, 0.5, 0.5], ["Te", "1g", 0.5, 0, 0.5], ["Se", "1e", 0.5, 0.5, 0]], "relaxed_in": "r²SCAN+rVV10", "starting_structure": "a calculated one from the Alexandria database"}, "ground_state": {"method": "r²SCAN+rVV10", "program": "our DFT code", "energy_above_hull_meV_per_atom": 41, "magnetic_order": "none"}, "run_times": {"this_property": ["Our DFT code, r²SCAN+rVV10 single point with Bader charges (8 atoms, 384 k-points): 20 s on 16 vCPUs (AMD EPYC)."]}}